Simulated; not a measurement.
{"material": "WB₂ on O-terminated diamond(001)", "family": "contacts to diamond", "design": {"semiconductor": "diamond", "face": "(001)", "contact": "WB2", "termination": "O"}, "name": "WB₂ on O-terminated diamond(001)", "semiconductor": "diamond", "semiconductor_face": "(001)", "contact": "WB2", "contact_structure": "relaxed from COD 1510852", "contact_space_group": "P6_3/mmc", "spin": "none, so any magnetic order is left out", "terminating_element": "O", "segregated_element": null, "method": "Periodic cells of alternating semiconductor and contact, each with two interfaces and its own orientation of the contact, which takes the strain. The learned potential PET-MAD chose each cell's endings and arrangement. Our DFT code then relaxed all but the semiconductor's middle in r²SCAN (PAW, 480 eV). A barrier joins r²SCAN's Fermi level to the bulk's HSE06 band edges through the electrostatic potential in that middle, with spin–orbit coupling in the valence edge. It and the interface energy are means of the cell's two interfaces. The interface energy is against the bulk semiconductor and the strained contact, whose strain energy is the learned potential's, at the chemical potentials given, which are in the middle of any range that is left free, and against the pure element for any added atoms. That with no reservoir has each cell at the potentials that favour it least, of those that the two crystals allow. A relaxation has settled once its forces are under 0.12 eV/Å and the next step promises under 0.03 eV, or once they are under 0.35 eV/Å and two steps have gained under 0.03 eV.", "check_against_measurements": {"summary": "This method failed its comparison with measurements on such contacts. Against published hole barriers of 38 contacts on bare or terminated diamond, it was 0.62 eV off (root mean square), and 0.31 eV too high on average. The difference between two contacts or terminations was 0.66 eV off, which ties with the 0.67 eV of predicting none. Compounds and interface energies are unchecked. That comparison came before terminated faces were made to keep their order, and a rerun of most of those cases was no better. The calculated gap is 5.30 eV, against a measured 5.47 (as quoted by Baumann and Nemanich, Journal of Applied Physics 83, 2072, 1998). So these values are this method's, and aren't known to be a real contact's.", "properties": {}}, "notes": ["the interface energy includes the added atoms' binding, against their own gas or crystal, so it can be negative", "every interface is clean and at 0 K; the search lets the outer 3 to 4 Å of each crystal mix, which for a reactive metal can take up most or all of the contact, as that may be only 11 Å thick", "the search is short and can miss the lowest arrangement, and the barriers have no image lowering or band bending", "the k-mesh is shifted to leave out the zone's centre, so states at a band's very edge aren't sampled; a negative barrier means that the Fermi level lies in the band, and its size is rough", "VASP supplied the band edges' small steps from the k-mesh to the true extrema, and the spin–orbit shift", "each face has one terminating atom for each of its outer atoms, and the search favoured arrangements that keep that layer on it under the contact"], "electron_barrier_eV": 3.01, "hole_barrier_eV": 2.29, "hse06_band_gap_eV": 5.3, "interface_energy_J_per_m2": -0.8, "interface_energy_with_no_reservoir_J_per_m2": -0.59, "values_are": "means over the cells", "cells_without_a_result": 0, "barrier_standard_error_eV": 0.37, "barrier_standard_error_is": "from the 0.52 eV by which such a contact's cells usually scatter", "chemical_potentials_against_the_elements_eV": {"C": 0.0, "W": -0.5, "B": -0.25}, "cells": [{"contact_face": "(0001)", "contact_strains_percent": [-3.4, -4.4], "area_angstrom2": 50.7, "formula": "C152B56O16W32", "electron_barrier_eV": 2.8, "hole_barrier_eV": 2.5, "interface_energy_J_per_m2": -1.05, "rough_electron_barriers_at_the_semiconductors_upper_and_lower_faces_from_the_field_in_its_middle_eV": [3.02, 2.57], "k_mesh": [6, 4, 1], "largest_force_eV_per_angstrom": 0.277, "relaxation_settled": true, "thickest_mixed_layer_angstrom": 0.0, "contact_atoms": 88, "contact_atoms_over_3.6_angstrom_from_the_semiconductors": 77, "structure_from_the_learned_potential": {"lattice_angstrom": [[-5.035, 0.0, 0.0], [-2.518, -10.071, 0.0], [1.863, 1.395, 35.731]], "species": ["B", "B", "B", "B", "B", "B", "B", "B", "B", "B", "B", "B", "B", "B", "W", "W", "W", "W", "W", "W", "W", "O", "O", "O", "O", "O", "O", "O", "O", "C", "C", "C", "C", "C", "C", "C", "C", "C", "C", "C", "C", "C", "C", "C", "C", "C", "C", "C", "C", "C", "C", "C", "C", "C", "C", "C", "C", "C", "C", "C", "C", "C", "C", "C", "C", "C", "C", "C", "C", "C", "C", "C", "C", "C", "C", "C", "C", "C", "C", "C", "C", "C", "C", "C", "C", "C", "C", "C", "C", "C", "C", "C", "C", "C", "C", "C", "C", "C", "C", "C", "C", "C", "C", "C", "C", "C", "C", "C", "C", "C", "C", "C", "C", "C", "C", "C", "C", "C", "C", "C", "C", "C", "C", "C", "C", "C", "C", "C", "C", "C", "C", "C", "C", "C", "C", "C", "C", "C", "C", "C", "C", "C", "C", "C", "C", "C", "C", "C", "C", "C", "C", "C", "C", "C", "C", "C", "C", "C", "C", "C", "C", "C", "C", "C", "C", "C", "C", "C", "C", "C", "C", "C", "C", "C", "C", "C", "C", "C", "C", "C", "C", "O", "O", "O", "O", "O", "O", "O", "O", "W", "W", "W", "W", "B", "B", "B", "B", "B", "B", "B", "B", "B", "B", "B", "B", "B", "B", "W", "W", "W", "W", "W", "W", "W", "B", "B", "B", "B", "B", "B", "B", "B", "B", "B", "B", "B", "B", "B", "W", "W", "W", "W", "W", "W", "W", "B", "B", "B", "B", "B", "B", "B", "B", "B", "B", "B", "B", "B", "B", "W", "W", "W", "W", "W", "W", "W"], "cartesian_positions_angstrom": [[-3.998, -3.222, -12.208], [-1.48, -1.802, -12.207], [-3.992, -0.348, -12.198], [-1.475, -4.678, -12.197], [-6.502, -7.549, -12.18], [-3.99, -6.111, -12.151], [-3.99, -8.986, -12.151], [-4.846, -1.791, -11.536], [-2.329, -3.237, -11.536], [-2.314, -0.364, -11.524], [-4.832, -4.664, -11.522], [-2.32, -8.974, -11.519], [-2.32, -6.126, -11.518], [-4.826, -7.55, -11.487], [-4.045, -0.337, -10.023], [-4.013, -3.189, -10.028], [-1.528, -4.692, -10.02], [-1.496, -1.839, -10.026], [-6.528, -7.551, -9.972], [-3.971, -6.045, -9.92], [-3.972, -9.058, -9.919], [-4.719, -7.552, -8.575], [-5.142, -4.851, -8.491], [-2.627, -0.177, -8.488], [-0.126, -0.004, -8.328], [-2.643, -5.031, -8.329], [-2.098, -7.555, -8.142], [-3.824, -2.582, -7.868], [-1.307, -2.459, -7.869], [-4.525, -7.549, -7.148], [-5.483, -5.025, -7.122], [-2.967, -0.016, -7.12], [-7.164, -10.053, -7.059], [-2.131, -5.06, -7.059], [-2.524, -2.521, -7.035], [-5.045, -2.513, -7.04], [-2.809, -7.553, -7.017], [-5.008, -6.293, -6.316], [-5.012, -8.811, -6.326], [-5.098, -3.786, -6.239], [-2.581, -1.248, -6.232], [-2.492, -3.791, -6.219], [-5.008, -1.247, -6.217], [-2.504, -8.819, -6.202], [-2.504, -6.291, -6.196], [-3.79, -3.806, -5.37], [-3.774, -8.876, -5.353], [-3.772, -6.233, -5.346], [-1.272, -1.231, -5.369], [-6.273, -8.764, -5.348], [-6.271, -6.348, -5.346], [-1.266, -3.75, -5.303], [-3.784, -1.285, -5.296], [-3.785, -7.557, -4.475], [-3.785, -5.025, -4.447], [-6.286, -10.067, -4.45], [-6.285, -5.041, -4.45], [-3.784, -10.081, -4.448], [-3.779, -2.533, -4.444], [-1.266, -2.504, -4.446], [-6.279, -7.555, -4.44], [-5.036, -10.071, -3.561], [-5.036, -7.553, -3.561], [-5.036, -5.036, -3.561], [-2.518, -10.071, -3.561], [-2.518, -7.553, -3.561], [-2.518, -5.036, -3.561], [-2.518, -2.518, -3.561], [-5.036, -2.518, -3.561], [-5.036, -8.812, -2.67], [-5.036, -6.294, -2.67], [-5.036, -3.777, -2.67], [-2.518, -8.812, -2.67], [-2.518, -6.294, -2.67], [-2.518, -3.777, -2.67], [-2.518, -1.259, -2.67], [-5.036, -1.259, -2.67], [-1.259, -1.259, -1.78], [-3.777, -8.812, -1.78], [-3.777, -6.294, -1.78], [-3.777, -1.259, -1.78], [-6.294, -8.812, -1.78], [-6.294, -6.294, -1.78], [-1.259, -3.777, -1.78], [-3.777, -3.777, -1.78], [-3.777, -10.071, -0.89], [-3.777, -7.553, -0.89], [-3.777, -5.036, -0.89], [-3.777, 0.0, -0.89], [-6.294, -7.553, -0.89], [-6.294, -5.036, -0.89], [-1.259, -2.518, -0.89], [-3.777, -2.518, -0.89], [-5.036, -2.518, 0.0], [-2.518, -10.071, 0.0], [-2.518, -7.553, 0.0], [-2.518, -2.518, 0.0], [-5.036, -10.071, 0.0], [-5.036, -7.553, 0.0], [-5.036, -5.036, 0.0], [-2.518, -5.036, 0.0], [-5.036, -1.259, 0.89], [-2.518, -8.812, 0.89], [-2.518, -6.294, 0.89], [-2.518, -1.259, 0.89], [-5.036, -8.812, 0.89], [-5.036, -6.294, 0.89], [-5.036, -3.777, 0.89], [-2.518, -3.777, 0.89], [-3.777, -3.777, 1.78], [-3.777, -1.259, 1.78], [-6.294, -8.812, 1.78], [-1.259, -3.777, 1.78], [-1.259, -1.259, 1.78], [-3.777, -8.812, 1.78], [-3.777, -6.294, 1.78], [-6.294, -6.294, 1.78], [-3.777, -2.518, 2.67], [-6.294, -10.071, 2.67], [-6.294, -7.553, 2.67], [-1.259, -2.518, 2.67], [-3.777, -10.071, 2.67], [-3.777, -7.553, 2.67], [-3.777, -5.036, 2.67], [-1.259, -5.036, 2.67], [-2.518, -5.036, 3.561], [-2.518, -2.518, 3.561], [-5.036, -10.071, 3.561], [-5.036, -5.036, 3.561], [-5.036, -2.518, 3.561], [-2.518, -10.071, 3.561], [-2.518, -7.553, 3.561], [-5.036, -7.553, 3.561], [-2.519, -6.295, 4.43], [-5.032, -6.294, 4.432], [-5.04, -8.816, 4.436], [-2.519, -8.815, 4.436], [-2.516, -3.758, 4.46], [-5.032, -3.758, 4.46], [-2.522, -1.274, 4.47], [-5.035, -1.275, 4.464], [-6.293, -6.293, 5.303], [-3.775, -6.29, 5.314], [-6.298, -8.809, 5.317], [-3.781, -8.815, 5.313], [-1.255, -3.754, 5.35], [-3.783, -1.276, 5.369], [-3.773, -3.761, 5.364], [-1.258, -1.268, 5.37], [-1.256, -5.028, 6.168], [-3.781, -7.555, 6.181], [-6.299, -7.547, 6.192], [-3.771, -5.029, 6.203], [-3.781, -0.004, 6.199], [-1.267, -0.003, 6.22], [-1.256, -2.516, 6.322], [-3.772, -2.517, 6.33], [-5.072, -5.044, 7.051], [-2.468, -5.041, 7.051], [-2.545, -7.55, 7.063], [-5.02, -7.556, 7.064], [-7.533, -10.064, 7.085], [-5.074, -10.064, 7.092], [-5.034, -2.517, 7.263], [-2.507, -2.526, 7.267], [-2.535, -6.306, 7.92], [-5.022, -6.308, 7.926], [-2.54, -8.798, 7.927], [-5.048, -8.803, 7.932], [-5.025, -3.889, 8.086], [-2.494, -3.893, 8.093], [-5.04, -1.148, 8.125], [-2.522, -1.161, 8.128], [-3.774, -5.959, 8.63], [-3.793, -9.07, 8.765], [-6.301, -6.392, 8.784], [-6.323, -8.701, 8.782], [-3.755, -4.439, 8.837], [-1.267, -0.652, 8.947], [-1.224, -4.0, 8.984], [-3.782, -1.081, 9.0], [-6.324, -7.543, 9.58], [-6.272, -5.323, 9.674], [-6.308, -9.766, 9.693], [-3.828, -8.416, 9.974], [-1.228, -3.206, 10.092], [-3.8, -1.811, 10.135], [-3.718, -4.363, 10.247], [-1.284, -0.78, 10.341], [-4.663, -3.24, 11.587], [-2.12, -4.53, 11.592], [-4.669, -0.513, 11.614], [-4.528, -9.172, 11.597], [-6.324, -6.155, 13.018], [-3.808, -7.578, 13.022], [-5.484, -7.576, 13.031], [-2.969, -6.166, 13.041], [-6.312, -9.032, 13.081], [-3.8, -4.72, 13.14], [-1.293, -3.247, 13.187], [-2.947, -9.012, 13.167], [-3.802, -1.844, 13.202], [-5.466, -4.729, 13.186], [-2.942, -0.443, 13.208], [-1.285, -0.43, 13.207], [-2.953, -3.245, 13.243], [-0.463, -1.84, 13.271], [-4.647, -9.011, 14.794], [-2.119, -7.581, 14.763], [-4.639, -6.161, 14.772], [-2.128, -1.839, 14.846], [-4.638, -0.388, 14.85], [-2.124, -4.731, 14.81], [-4.643, -3.286, 14.864], [-2.973, -9.02, 16.395], [-5.49, -7.591, 16.383], [-2.972, -6.159, 16.385], [-5.484, -1.836, 16.426], [-2.97, -0.389, 16.418], [-5.49, -4.728, 16.405], [-2.969, -3.286, 16.425], [-4.644, -9.024, 17.044], [-2.126, -7.591, 17.026], [-4.643, -6.16, 17.03], [-2.128, -1.837, 17.07], [-4.646, -0.392, 17.064], [-2.126, -4.725, 17.051], [-4.646, -3.284, 17.07], [-2.972, -9.022, 18.624], [-5.49, -7.589, 18.615], [-2.972, -6.156, 18.619], [-5.488, -1.836, 18.643], [-2.97, -0.392, 18.635], [-5.489, -4.723, 18.629], [-2.969, -3.281, 18.64], [-4.651, -9.022, 20.294], [-2.134, -7.586, 20.298], [-4.651, -6.154, 20.299], [-2.132, -1.837, 20.299], [-4.65, -0.392, 20.295], [-2.134, -4.72, 20.303], [-4.65, -3.281, 20.3], [-1.29, -0.392, 20.301], [-6.326, -9.022, 20.298], [-3.807, -7.586, 20.305], [-1.29, -3.281, 20.304], [-3.807, -1.838, 20.304], [-6.326, -6.154, 20.304], [-3.806, -4.721, 20.31], [-2.968, -9.023, 21.962], [-5.493, -7.585, 21.963], [-2.966, -6.152, 21.986], [-5.492, -1.838, 21.942], [-2.975, -0.393, 21.942], [-5.492, -4.718, 21.964], [-2.968, -3.28, 21.964]]}, "structure_relaxed_in_r2scan": {"lattice_angstrom": [[-5.035, 0.0, 0.0], [-2.518, -10.071, 0.0], [1.852, 1.417, 35.8]], "species": ["B", "B", "B", "B", "B", "B", "B", "B", "B", "B", "B", "B", "B", "B", "W", "W", "W", "W", "W", "W", "W", "O", "O", "O", "O", "O", "O", "O", "O", "C", "C", "C", "C", "C", "C", "C", "C", "C", "C", "C", "C", "C", "C", "C", "C", "C", "C", "C", "C", "C", "C", "C", "C", "C", "C", "C", "C", "C", "C", "C", "C", "C", "C", "C", "C", "C", "C", "C", "C", "C", "C", "C", "C", "C", "C", "C", "C", "C", "C", "C", "C", "C", "C", "C", "C", "C", "C", "C", "C", "C", "C", "C", "C", "C", "C", "C", "C", "C", "C", "C", "C", "C", "C", "C", "C", "C", "C", "C", "C", "C", "C", "C", "C", "C", "C", "C", "C", "C", "C", "C", "C", "C", "C", "C", "C", "C", "C", "C", "C", "C", "C", "C", "C", "C", "C", "C", "C", "C", "C", "C", "C", "C", "C", "C", "C", "C", "C", "C", "C", "C", "C", "C", "C", "C", "C", "C", "C", "C", "C", "C", "C", "C", "C", "C", "C", "C", "C", "C", "C", "C", "C", "C", "C", "C", "C", "C", "C", "C", "C", "C", "C", "O", "O", "O", "O", "O", "O", "O", "O", "W", "W", "W", "W", "B", "B", "B", "B", "B", "B", "B", "B", "B", "B", "B", "B", "B", "B", "W", "W", "W", "W", "W", "W", "W", "B", "B", "B", "B", "B", "B", "B", "B", "B", "B", "B", "B", "B", "B", "W", "W", "W", "W", "W", "W", "W", "B", "B", "B", "B", "B", "B", "B", "B", "B", "B", "B", "B", "B", "B", "W", "W", "W", "W", "W", "W", "W"], "cartesian_positions_angstrom": [[-4.02, -3.238, -12.257], [-1.502, -1.803, -12.261], [-4.013, -0.358, -12.22], [-1.497, -4.685, -12.219], [-6.527, -7.556, -12.201], [-4.022, -6.12, -12.177], [-4.023, -8.992, -12.179], [-4.863, -1.807, -11.637], [-2.347, -3.234, -11.635], [-2.347, -0.373, -11.589], [-4.866, -4.67, -11.583], [-2.345, -8.998, -11.581], [-2.345, -6.117, -11.575], [-4.87, -7.557, -11.551], [-4.083, -0.382, -10.049], [-4.011, -3.195, -10.143], [-1.568, -4.65, -10.048], [-1.488, -1.846, -10.143], [-6.584, -7.559, -10.041], [-3.987, -6.084, -9.991], [-3.988, -9.031, -9.993], [-4.738, -7.556, -8.57], [-5.152, -4.891, -8.485], [-2.634, -0.147, -8.485], [-0.137, -0.017, -8.323], [-2.655, -5.027, -8.325], [-2.161, -7.555, -8.177], [-3.816, -2.559, -7.889], [-1.298, -2.476, -7.888], [-4.545, -7.558, -7.163], [-5.487, -5.027, -7.133], [-2.967, -0.014, -7.133], [-7.168, -10.05, -7.068], [-2.133, -5.059, -7.07], [-2.52, -2.526, -7.044], [-5.037, -2.508, -7.044], [-2.829, -7.555, -7.033], [-5.02, -6.299, -6.326], [-5.021, -8.815, -6.323], [-5.093, -3.786, -6.242], [-2.573, -1.253, -6.237], [-2.489, -3.792, -6.218], [-5.004, -1.244, -6.216], [-2.508, -8.814, -6.21], [-2.507, -6.295, -6.213], [-3.787, -3.806, -5.366], [-3.778, -8.869, -5.357], [-3.778, -6.236, -5.359], [-1.266, -1.231, -5.362], [-6.279, -8.757, -5.35], [-6.278, -6.352, -5.353], [-1.263, -3.755, -5.298], [-3.779, -1.287, -5.294], [-3.785, -7.552, -4.473], [-3.784, -5.035, -4.451], [-6.286, -10.062, -4.451], [-6.286, -5.049, -4.451], [-3.784, -10.071, -4.45], [-3.78, -2.535, -4.443], [-1.263, -2.506, -4.446], [-6.281, -7.553, -4.439], [-5.036, -10.071, -3.561], [-5.036, -7.553, -3.561], [-5.036, -5.036, -3.561], [-2.518, -10.071, -3.561], [-2.518, -7.553, -3.561], [-2.518, -5.036, -3.561], [-2.518, -2.518, -3.561], [-5.036, -2.518, -3.561], [-5.036, -8.812, -2.67], [-5.036, -6.294, -2.67], [-5.036, -3.777, -2.67], [-2.518, -8.812, -2.67], [-2.518, -6.294, -2.67], [-2.518, -3.777, -2.67], [-2.518, -1.259, -2.67], [-5.036, -1.259, -2.67], [-1.259, -1.259, -1.78], [-3.777, -8.812, -1.78], [-3.777, -6.294, -1.78], [-3.777, -1.259, -1.78], [-6.294, -8.812, -1.78], [-6.294, -6.294, -1.78], [-1.259, -3.777, -1.78], [-3.777, -3.777, -1.78], [-3.777, -10.071, -0.89], [-3.777, -7.553, -0.89], [-3.777, -5.036, -0.89], [-3.777, 0.0, -0.89], [-6.294, -7.553, -0.89], [-6.294, -5.036, -0.89], [-1.259, -2.518, -0.89], [-3.777, -2.518, -0.89], [-5.036, -2.518, 0.0], [-2.518, -10.071, 0.0], [-2.518, -7.553, 0.0], [-2.518, -2.518, 0.0], [-5.036, -10.071, 0.0], [-5.036, -7.553, 0.0], [-5.036, -5.036, 0.0], [-2.518, -5.036, 0.0], [-5.036, -1.259, 0.89], [-2.518, -8.812, 0.89], [-2.518, -6.294, 0.89], [-2.518, -1.259, 0.89], [-5.036, -8.812, 0.89], [-5.036, -6.294, 0.89], [-5.036, -3.777, 0.89], [-2.518, -3.777, 0.89], [-3.777, -3.777, 1.78], [-3.777, -1.259, 1.78], [-6.294, -8.812, 1.78], [-1.259, -3.777, 1.78], [-1.259, -1.259, 1.78], [-3.777, -8.812, 1.78], [-3.777, -6.294, 1.78], [-6.294, -6.294, 1.78], [-3.777, -2.518, 2.67], [-6.294, -10.071, 2.67], [-6.294, -7.553, 2.67], [-1.259, -2.518, 2.67], [-3.777, -10.071, 2.67], [-3.777, -7.553, 2.67], [-3.777, -5.036, 2.67], [-1.259, -5.036, 2.67], [-2.518, -5.036, 3.561], [-2.518, -2.518, 3.561], [-5.036, -10.071, 3.561], [-5.036, -5.036, 3.561], [-5.036, -2.518, 3.561], [-2.518, -10.071, 3.561], [-2.518, -7.553, 3.561], [-5.036, -7.553, 3.561], [-2.52, -6.294, 4.433], [-5.034, -6.293, 4.434], [-5.04, -8.816, 4.438], [-2.521, -8.816, 4.438], [-2.519, -3.757, 4.465], [-5.033, -3.758, 4.462], [-2.521, -1.276, 4.47], [-5.035, -1.275, 4.469], [-6.294, -6.293, 5.304], [-3.776, -6.289, 5.316], [-6.298, -8.815, 5.319], [-3.782, -8.816, 5.32], [-1.255, -3.755, 5.352], [-3.778, -1.281, 5.371], [-3.776, -3.762, 5.371], [-1.26, -1.274, 5.376], [-1.253, -5.027, 6.17], [-3.781, -7.553, 6.184], [-6.299, -7.55, 6.193], [-3.775, -5.032, 6.211], [-3.784, -0.008, 6.201], [-1.266, -0.005, 6.223], [-1.263, -2.523, 6.333], [-3.774, -2.518, 6.343], [-5.072, -5.05, 7.061], [-2.467, -5.055, 7.053], [-2.545, -7.546, 7.065], [-5.019, -7.549, 7.067], [-7.534, -10.062, 7.085], [-5.075, -10.061, 7.087], [-5.038, -2.521, 7.275], [-2.512, -2.533, 7.287], [-2.531, -6.301, 7.93], [-5.015, -6.302, 7.936], [-2.54, -8.794, 7.932], [-5.043, -8.799, 7.933], [-5.027, -3.899, 8.099], [-2.501, -3.91, 8.097], [-5.044, -1.149, 8.127], [-2.524, -1.162, 8.132], [-3.767, -5.983, 8.7], [-3.793, -9.076, 8.778], [-6.294, -6.4, 8.788], [-6.318, -8.699, 8.778], [-3.762, -4.455, 8.858], [-1.27, -0.664, 8.95], [-1.231, -4.011, 8.988], [-3.79, -1.065, 9.013], [-6.31, -7.559, 9.584], [-6.276, -5.33, 9.681], [-6.303, -9.776, 9.674], [-3.825, -8.445, 9.98], [-1.247, -3.22, 10.095], [-3.834, -1.782, 10.165], [-3.71, -4.284, 10.255], [-1.292, -0.793, 10.323], [-4.686, -3.232, 11.602], [-2.16, -4.562, 11.616], [-4.713, -0.485, 11.624], [-4.574, -9.112, 11.64], [-6.366, -6.154, 12.98], [-3.851, -7.549, 13.021], [-5.518, -7.555, 13.022], [-3.003, -6.154, 13.037], [-6.357, -9.0, 13.058], [-3.841, -4.717, 13.115], [-1.338, -3.237, 13.135], [-2.989, -8.997, 13.156], [-3.849, -1.824, 13.17], [-5.502, -4.723, 13.139], [-2.987, -0.414, 13.167], [-1.332, -0.407, 13.18], [-3.0, -3.232, 13.2], [-0.512, -1.824, 13.228], [-4.705, -8.989, 14.793], [-2.162, -7.596, 14.742], [-4.679, -6.122, 14.749], [-2.173, -1.82, 14.787], [-4.689, -0.374, 14.849], [-2.175, -4.729, 14.8], [-4.689, -3.268, 14.848], [-3.025, -9.011, 16.383], [-5.538, -7.579, 16.38], [-3.018, -6.14, 16.38], [-5.524, -1.82, 16.413], [-3.018, -0.372, 16.405], [-5.539, -4.705, 16.391], [-3.017, -3.275, 16.403], [-4.691, -9.007, 16.999], [-2.172, -7.576, 16.99], [-4.69, -6.142, 16.995], [-2.172, -1.825, 17.023], [-4.692, -0.377, 17.017], [-2.173, -4.712, 16.998], [-4.691, -3.265, 17.022], [-3.018, -9.011, 18.61], [-5.538, -7.569, 18.6], [-3.026, -6.145, 18.608], [-5.536, -1.824, 18.624], [-3.016, -0.374, 18.62], [-5.532, -4.702, 18.62], [-3.021, -3.256, 18.622], [-4.699, -9.007, 20.28], [-2.182, -7.571, 20.296], [-4.702, -6.138, 20.306], [-2.179, -1.823, 20.288], [-4.697, -0.38, 20.273], [-2.184, -4.706, 20.284], [-4.7, -3.267, 20.286], [-1.336, -0.378, 20.28], [-6.373, -9.006, 20.282], [-3.855, -7.57, 20.284], [-1.338, -3.267, 20.281], [-3.851, -1.825, 20.29], [-6.373, -6.138, 20.292], [-3.858, -4.704, 20.291], [-3.012, -9.004, 21.954], [-5.539, -7.575, 21.974], [-3.012, -6.139, 21.99], [-5.533, -1.822, 21.931], [-3.013, -0.382, 21.933], [-5.54, -4.696, 21.98], [-3.013, -3.273, 21.958]]}}, {"contact_face": "(0001)", "contact_strains_percent": [0.4, -3.4], "area_angstrom2": 38.0, "formula": "C132B70O12W34", "electron_barrier_eV": 3.21, "hole_barrier_eV": 2.08, "interface_energy_J_per_m2": -0.56, "rough_electron_barriers_at_the_semiconductors_upper_and_lower_faces_from_the_field_in_its_middle_eV": [3.41, 3.02], "k_mesh": [6, 4, 1], "largest_force_eV_per_angstrom": 0.187, "relaxation_settled": true, "thickest_mixed_layer_angstrom": 0.0, "contact_atoms": 104, "contact_atoms_over_3.6_angstrom_from_the_semiconductors": 100, "structure_from_the_learned_potential": {"lattice_angstrom": [[-5.035, 0.0, 0.0], [-2.518, -7.553, 0.0], [1.116, -3.049, 48.495]], "species": ["B", "B", "B", "B", "B", "W", "W", "W", "W", "W", "B", "B", "B", "B", "B", "B", "B", "B", "B", "B", "O", "O", "O", "O", "O", "O", "C", "C", "C", "C", "C", "C", "C", "C", "C", "C", "C", "C", "C", "C", "C", "C", "C", "C", "C", "C", "C", "C", "C", "C", "C", "C", "C", "C", "C", "C", "C", "C", "C", "C", "C", "C", "C", "C", "C", "C", "C", "C", "C", "C", "C", "C", "C", "C", "C", "C", "C", "C", "C", "C", "C", "C", "C", "C", "C", "C", "C", "C", "C", "C", "C", "C", "C", "C", "C", "C", "C", "C", "C", "C", "C", "C", "C", "C", "C", "C", "C", "C", "C", "C", "C", "C", "C", "C", "C", "C", "C", "C", "C", "C", "C", "C", "C", "C", "C", "C", "C", "C", "C", "C", "C", "C", "C", "C", "C", "C", "C", "C", "C", "C", "C", "C", "C", "C", "C", "C", "C", "C", "C", "C", "C", "C", "C", "C", "C", "C", "C", "C", "O", "O", "O", "O", "O", "O", "W", "W", "W", "W", "B", "B", "B", "B", "B", "B", "B", "B", "B", "B", "W", "W", "W", "W", "W", "B", "B", "B", "B", "B", "B", "B", "B", "B", "B", "W", "W", "W", "W", "W", "B", "B", "B", "B", "B", "B", "B", "B", "B", "B", "W", "W", "W", "W", "W", "B", "B", "B", "B", "B", "B", "B", "B", "B", "B", "W", "W", "W", "W", "W", "B", "B", "B", "B", "B", "B", "B", "B", "B", "B", "W", "W", "W", "W", "W", "B", "B", "B", "B", "B"], "cartesian_positions_angstrom": [[-3.632, -6.188, -16.438], [-3.632, -0.146, -16.439], [-6.149, -4.678, -16.439], [-1.114, -1.656, -16.439], [-3.632, -3.167, -16.439], [-4.453, -1.656, -14.831], [-1.935, -3.168, -14.831], [-6.97, -6.188, -14.829], [-4.452, -4.677, -14.83], [-1.935, -0.146, -14.83], [-5.293, -6.186, -13.236], [-5.292, -3.166, -13.237], [-2.775, -4.677, -13.235], [-0.257, -0.143, -13.236], [-2.775, -1.654, -13.235], [-3.603, -6.188, -13.228], [-3.604, -0.145, -13.229], [-6.121, -4.678, -13.229], [-3.602, -3.166, -13.229], [-1.084, -1.657, -13.229], [-6.328, -6.3, -10.071], [-3.811, -6.306, -10.053], [-5.034, -3.836, -9.695], [-2.517, -3.828, -9.699], [-5.032, -1.209, -9.701], [-2.512, -1.212, -9.7], [-3.777, -3.786, -8.88], [-3.774, -1.249, -8.883], [-6.304, -6.297, -8.876], [-1.262, -3.792, -8.881], [-1.256, -1.25, -8.881], [-3.787, -6.296, -8.861], [-3.774, -2.517, -8.022], [-3.777, -0.008, -8.006], [-1.259, -2.521, -8.02], [-3.778, -5.025, -8.003], [-6.295, -5.033, -8.007], [-1.256, -0.013, -8.004], [-5.032, -2.523, -7.125], [-2.518, -2.518, -7.124], [-2.518, -7.55, -7.111], [-2.519, -5.041, -7.112], [-2.518, -0.0, -7.113], [-5.038, -5.04, -7.11], [-5.033, -1.263, -6.23], [-2.52, -3.777, -6.228], [-5.031, -3.778, -6.226], [-2.52, -6.296, -6.224], [-2.516, -1.261, -6.228], [-5.034, -6.298, -6.223], [-3.775, -1.256, -5.338], [-3.776, -3.776, -5.334], [-6.296, -6.296, -5.338], [-6.292, -3.778, -5.343], [-1.258, -1.264, -5.341], [-3.776, -6.302, -5.335], [-3.775, -2.515, -4.449], [-6.297, -5.035, -4.449], [-3.776, 0.002, -4.445], [-1.259, -2.522, -4.45], [-3.774, -5.04, -4.449], [-3.777, -7.56, -4.447], [-5.036, -5.036, -3.561], [-5.036, -2.518, -3.561], [-2.518, -5.036, -3.561], [-2.518, -2.518, -3.561], [-2.518, 0.0, -3.561], [0.0, 0.0, -3.561], [-5.036, -3.777, -2.67], [-5.036, -1.259, -2.67], [-2.518, -3.777, -2.67], [-2.518, -1.259, -2.67], [-5.036, -6.294, -2.67], [-2.518, -6.294, -2.67], [-3.777, -6.294, -1.78], [-3.777, -3.777, -1.78], [-6.294, -6.294, -1.78], [-6.294, -3.777, -1.78], [-1.259, -1.259, -1.78], [-3.777, -1.259, -1.78], [-3.777, -5.036, -0.89], [-3.777, -2.518, -0.89], [-6.294, -5.036, -0.89], [-1.259, -2.518, -0.89], [-1.259, 0.0, -0.89], [-3.777, 0.0, -0.89], [-2.518, -7.553, 0.0], [-2.518, -5.036, 0.0], [-5.036, -7.553, 0.0], [-5.036, -5.036, 0.0], [-5.036, -2.518, 0.0], [-2.518, -2.518, 0.0], [-2.518, -6.294, 0.89], [-2.518, -3.777, 0.89], [-5.036, -6.294, 0.89], [-5.036, -3.777, 0.89], [-5.036, -1.259, 0.89], [-2.518, -1.259, 0.89], [-3.777, -1.259, 1.78], [-6.294, -6.294, 1.78], [-1.259, -1.259, 1.78], [-3.777, -6.294, 1.78], [-3.777, -3.777, 1.78], [-1.259, -3.777, 1.78], [-6.294, -7.553, 2.67], [-6.294, -5.036, 2.67], [-3.777, -7.553, 2.67], [-3.777, -5.036, 2.67], [-3.777, -2.518, 2.67], [-1.259, -2.518, 2.67], [-2.518, -2.518, 3.561], [-5.036, -7.553, 3.561], [-5.036, -2.518, 3.561], [-2.518, -7.553, 3.561], [-2.518, -5.036, 3.561], [-5.036, -5.036, 3.561], [-5.037, -1.262, 4.449], [-2.516, -6.292, 4.45], [-2.521, -1.256, 4.449], [-2.519, -3.78, 4.448], [-5.036, -3.775, 4.449], [-5.036, -6.295, 4.451], [-3.78, -1.258, 5.339], [-6.294, -6.29, 5.342], [-6.295, -3.78, 5.338], [-1.261, -1.257, 5.337], [-3.776, -6.287, 5.339], [-3.777, -3.781, 5.337], [-1.262, -2.519, 6.221], [-3.775, -2.522, 6.223], [-6.285, -5.036, 6.24], [-3.782, 0.003, 6.227], [-3.788, -5.034, 6.237], [-3.776, -7.547, 6.226], [-5.037, -2.51, 7.094], [-2.521, -5.033, 7.105], [-2.522, 0.005, 7.099], [-2.519, -2.513, 7.129], [-5.038, 0.001, 7.13], [-5.033, -5.033, 7.152], [-5.03, -1.314, 8.004], [-2.52, -3.825, 8.009], [-2.516, -1.198, 8.004], [-2.517, -6.242, 8.015], [-5.03, -3.71, 8.004], [-5.039, -6.35, 8.02], [-1.255, -1.255, 8.905], [-3.774, -1.25, 8.908], [-1.253, -3.774, 8.906], [-3.779, -3.773, 8.916], [-6.295, -6.281, 8.933], [-3.778, -6.285, 8.926], [-1.662, -2.512, 9.726], [-3.366, -2.506, 9.73], [-0.843, 0.0, 9.734], [-6.696, -7.55, 9.737], [-5.886, -5.019, 9.76], [-4.191, -5.029, 9.756], [-1.245, -2.528, 11.047], [-3.76, -2.526, 11.059], [-6.276, -5.014, 11.072], [-3.805, -5.034, 11.064], [-1.17, -0.045, 11.076], [-3.85, -0.046, 11.076], [-5.025, -1.304, 12.275], [-2.487, -3.214, 12.572], [-5.025, -4.755, 12.58], [-2.508, -0.122, 12.611], [-1.639, -1.682, 14.053], [-4.194, -3.182, 14.071], [-3.37, -1.677, 14.081], [-4.148, -6.199, 14.087], [-4.207, -0.135, 14.106], [-1.684, -4.722, 14.112], [-5.898, -6.2, 14.116], [-5.856, -3.196, 14.128], [-0.811, -0.139, 14.134], [-3.335, -4.716, 14.14], [-2.508, -6.213, 15.739], [-2.507, -3.182, 15.74], [-5.025, -1.695, 15.741], [-2.506, -0.185, 15.742], [-5.024, -4.708, 15.749], [-5.838, -6.223, 17.308], [-0.819, -0.176, 17.313], [-3.322, -1.681, 17.308], [-5.85, -3.206, 17.31], [-3.333, -4.696, 17.312], [-2.508, -0.177, 17.971], [-5.025, -1.689, 17.96], [-2.508, -3.194, 17.968], [-5.026, -4.709, 17.974], [-2.507, -6.217, 17.965], [-5.848, -6.218, 19.54], [-0.813, -0.174, 19.538], [-3.33, -1.685, 19.539], [-5.849, -3.197, 19.54], [-3.331, -4.705, 19.54], [-2.482, -0.173, 21.166], [-5.0, -1.684, 21.165], [-2.482, -3.194, 21.167], [-5.0, -4.705, 21.167], [-2.482, -6.216, 21.166], [-4.171, -0.174, 21.166], [-1.653, -1.684, 21.165], [-4.171, -3.194, 21.166], [-1.653, -4.705, 21.166], [-4.17, -6.216, 21.165], [-5.849, -6.216, 22.793], [-0.813, -0.173, 22.793], [-3.331, -1.684, 22.793], [-5.849, -3.194, 22.793], [-3.331, -4.705, 22.793], [-2.51, -0.174, 24.365], [-5.028, -1.685, 24.365], [-2.51, -3.195, 24.365], [-5.028, -4.706, 24.365], [-2.51, -6.217, 24.365], [-5.849, -6.218, 25.017], [-0.814, -0.175, 25.017], [-3.331, -1.686, 25.017], [-5.849, -3.196, 25.017], [-3.331, -4.707, 25.017], [-2.51, -0.174, 26.59], [-5.028, -1.685, 26.59], [-2.51, -3.195, 26.59], [-5.028, -4.706, 26.59], [-2.51, -6.217, 26.59], [-4.186, -0.173, 28.218], [-1.668, -1.683, 28.218], [-4.186, -3.194, 28.218], [-1.668, -4.705, 28.218], [-4.186, -6.215, 28.218], [-5.875, -6.215, 28.217], [-0.84, -0.172, 28.217], [-3.357, -1.683, 28.217], [-5.875, -3.193, 28.217], [-3.357, -4.704, 28.217], [-2.511, -0.172, 29.843], [-5.029, -1.682, 29.844], [-2.511, -3.193, 29.843], [-5.029, -4.703, 29.843], [-2.511, -6.214, 29.843], [-5.851, -6.215, 31.414], [-0.816, -0.172, 31.414], [-3.334, -1.683, 31.414], [-5.852, -3.194, 31.414], [-3.334, -4.704, 31.414]]}, "structure_relaxed_in_r2scan": {"lattice_angstrom": [[-5.035, 0.0, 0.0], [-2.518, -7.553, 0.0], [1.068, -3.068, 48.575]], "species": ["B", "B", "B", "B", "B", "W", "W", "W", "W", "W", "B", "B", "B", "B", "B", "B", "B", "B", "B", "B", "O", "O", "O", "O", "O", "O", "C", "C", "C", "C", "C", "C", "C", "C", "C", "C", "C", "C", "C", "C", "C", "C", "C", "C", "C", "C", "C", "C", "C", "C", "C", "C", "C", "C", "C", "C", "C", "C", "C", "C", "C", "C", "C", "C", "C", "C", "C", "C", "C", "C", "C", "C", "C", "C", "C", "C", "C", "C", "C", "C", "C", "C", "C", "C", "C", "C", "C", "C", "C", "C", "C", "C", "C", "C", "C", "C", "C", "C", "C", "C", "C", "C", "C", "C", "C", "C", "C", "C", "C", "C", "C", "C", "C", "C", "C", "C", "C", "C", "C", "C", "C", "C", "C", "C", "C", "C", "C", "C", "C", "C", "C", "C", "C", "C", "C", "C", "C", "C", "C", "C", "C", "C", "C", "C", "C", "C", "C", "C", "C", "C", "C", "C", "C", "C", "C", "C", "C", "C", "O", "O", "O", "O", "O", "O", "W", "W", "W", "W", "B", "B", "B", "B", "B", "B", "B", "B", "B", "B", "W", "W", "W", "W", "W", "B", "B", "B", "B", "B", "B", "B", "B", "B", "B", "W", "W", "W", "W", "W", "B", "B", "B", "B", "B", "B", "B", "B", "B", "B", "W", "W", "W", "W", "W", "B", "B", "B", "B", "B", "B", "B", "B", "B", "B", "W", "W", "W", "W", "W", "B", "B", "B", "B", "B", "B", "B", "B", "B", "B", "W", "W", "W", "W", "W", "B", "B", "B", "B", "B"], "cartesian_positions_angstrom": [[-3.568, -6.186, -16.54], [-3.568, -0.142, -16.539], [-6.086, -4.674, -16.538], [-1.05, -1.654, -16.537], [-3.568, -3.164, -16.54], [-4.389, -1.654, -14.94], [-1.869, -3.161, -14.942], [-6.906, -6.185, -14.941], [-4.388, -4.671, -14.941], [-1.869, -0.142, -14.941], [-5.223, -6.184, -13.315], [-5.224, -3.163, -13.306], [-2.707, -4.674, -13.309], [-0.188, -0.143, -13.309], [-2.706, -1.653, -13.307], [-3.536, -6.184, -13.333], [-3.536, -0.143, -13.33], [-6.054, -4.674, -13.332], [-3.536, -3.163, -13.325], [-1.018, -1.653, -13.327], [-6.322, -6.293, -10.071], [-3.796, -6.293, -10.071], [-5.04, -3.823, -9.689], [-2.521, -3.825, -9.694], [-5.039, -1.218, -9.695], [-2.522, -1.212, -9.696], [-3.778, -3.789, -8.886], [-3.78, -1.251, -8.887], [-6.3, -6.295, -8.884], [-1.264, -3.786, -8.885], [-1.262, -1.252, -8.888], [-3.78, -6.296, -8.885], [-3.78, -2.52, -8.027], [-3.78, -0.009, -8.01], [-1.26, -2.518, -8.024], [-3.779, -5.032, -8.009], [-6.298, -5.03, -8.009], [-1.261, -0.009, -8.01], [-5.036, -2.517, -7.129], [-2.521, -2.519, -7.132], [-2.521, -7.552, -7.112], [-2.521, -5.037, -7.114], [-2.52, -0.001, -7.113], [-5.039, -5.038, -7.114], [-5.036, -1.261, -6.232], [-2.517, -3.774, -6.233], [-5.037, -3.775, -6.233], [-2.52, -6.294, -6.226], [-2.518, -1.265, -6.232], [-5.037, -6.296, -6.227], [-3.777, -1.261, -5.342], [-3.776, -3.775, -5.342], [-6.296, -6.294, -5.338], [-6.295, -3.775, -5.34], [-1.259, -1.26, -5.341], [-3.779, -6.294, -5.338], [-3.777, -2.518, -4.45], [-6.294, -5.036, -4.449], [-3.777, -0.001, -4.45], [-1.259, -2.517, -4.45], [-3.777, -5.034, -4.45], [-3.777, -7.554, -4.45], [-5.036, -5.036, -3.561], [-5.036, -2.518, -3.561], [-2.518, -5.036, -3.561], [-2.518, -2.518, -3.561], [-2.518, 0.0, -3.561], [0.0, 0.0, -3.561], [-5.036, -3.777, -2.67], [-5.036, -1.259, -2.67], [-2.518, -3.777, -2.67], [-2.518, -1.259, -2.67], [-5.036, -6.294, -2.67], [-2.518, -6.294, -2.67], [-3.777, -6.294, -1.78], [-3.777, -3.777, -1.78], [-6.294, -6.294, -1.78], [-6.294, -3.777, -1.78], [-1.259, -1.259, -1.78], [-3.777, -1.259, -1.78], [-3.777, -5.036, -0.89], [-3.777, -2.518, -0.89], [-6.294, -5.036, -0.89], [-1.259, -2.518, -0.89], [-1.259, 0.0, -0.89], [-3.777, 0.0, -0.89], [-2.518, -7.553, 0.0], [-2.518, -5.036, 0.0], [-5.036, -7.553, 0.0], [-5.036, -5.036, 0.0], [-5.036, -2.518, 0.0], [-2.518, -2.518, 0.0], [-2.518, -6.294, 0.89], [-2.518, -3.777, 0.89], [-5.036, -6.294, 0.89], [-5.036, -3.777, 0.89], [-5.036, -1.259, 0.89], [-2.518, -1.259, 0.89], [-3.777, -1.259, 1.78], [-6.294, -6.294, 1.78], [-1.259, -1.259, 1.78], [-3.777, -6.294, 1.78], [-3.777, -3.777, 1.78], [-1.259, -3.777, 1.78], [-6.294, -7.553, 2.67], [-6.294, -5.036, 2.67], [-3.777, -7.553, 2.67], [-3.777, -5.036, 2.67], [-3.777, -2.518, 2.67], [-1.259, -2.518, 2.67], [-2.518, -2.518, 3.561], [-5.036, -7.553, 3.561], [-5.036, -2.518, 3.561], [-2.518, -7.553, 3.561], [-2.518, -5.036, 3.561], [-5.036, -5.036, 3.561], [-5.042, -1.26, 4.449], [-2.519, -6.292, 4.449], [-2.52, -1.256, 4.449], [-2.522, -3.78, 4.451], [-5.039, -3.775, 4.452], [-5.036, -6.297, 4.45], [-3.78, -1.258, 5.337], [-6.296, -6.295, 5.34], [-6.299, -3.78, 5.342], [-1.263, -1.258, 5.34], [-3.777, -6.295, 5.341], [-3.78, -3.778, 5.344], [-1.263, -2.517, 6.225], [-3.772, -2.516, 6.23], [-6.296, -5.041, 6.233], [-3.787, 0.002, 6.231], [-3.784, -5.04, 6.235], [-3.777, -7.551, 6.232], [-5.037, -2.516, 7.097], [-2.521, -5.039, 7.106], [-2.523, 0.002, 7.103], [-2.516, -2.518, 7.131], [-5.041, 0.003, 7.14], [-5.041, -5.036, 7.14], [-5.035, -1.312, 8.005], [-2.519, -3.833, 8.004], [-2.514, -1.201, 8.005], [-2.522, -6.24, 8.027], [-5.033, -3.72, 8.006], [-5.039, -6.35, 8.022], [-1.256, -1.258, 8.91], [-3.776, -1.256, 8.911], [-1.259, -3.771, 8.908], [-3.774, -3.778, 8.913], [-6.295, -6.287, 8.944], [-3.784, -6.295, 8.939], [-1.671, -2.51, 9.716], [-3.364, -2.513, 9.717], [-0.86, -0.009, 9.755], [-6.701, -7.56, 9.755], [-5.887, -5.018, 9.759], [-4.191, -5.027, 9.756], [-1.266, -2.528, 11.032], [-3.746, -2.55, 11.04], [-6.293, -4.995, 11.071], [-3.785, -5.012, 11.062], [-1.198, -0.083, 11.078], [-3.863, -0.086, 11.092], [-4.998, -1.438, 12.359], [-2.485, -3.316, 12.509], [-5.016, -4.777, 12.604], [-2.501, -0.116, 12.611], [-1.648, -1.692, 13.996], [-4.182, -3.199, 14.018], [-3.354, -1.691, 14.038], [-4.154, -6.223, 14.07], [-4.203, -0.144, 14.072], [-1.68, -4.748, 14.088], [-5.882, -6.221, 14.097], [-5.858, -3.209, 14.066], [-0.809, -0.152, 14.1], [-3.331, -4.743, 14.114], [-2.496, -6.226, 15.683], [-2.508, -3.184, 15.7], [-5.029, -1.732, 15.701], [-2.491, -0.19, 15.732], [-5.013, -4.722, 15.741], [-5.817, -6.231, 17.287], [-0.809, -0.198, 17.296], [-3.314, -1.691, 17.283], [-5.837, -3.219, 17.289], [-3.324, -4.704, 17.3], [-2.501, -0.188, 17.926], [-5.017, -1.704, 17.914], [-2.501, -3.204, 17.918], [-5.019, -4.72, 17.93], [-2.498, -6.23, 17.93], [-5.839, -6.229, 19.516], [-0.792, -0.188, 19.495], [-3.319, -1.7, 19.51], [-5.834, -3.208, 19.506], [-3.31, -4.723, 19.5], [-2.463, -0.187, 21.133], [-4.985, -1.698, 21.141], [-2.467, -3.208, 21.143], [-4.982, -4.719, 21.135], [-2.467, -6.229, 21.149], [-4.154, -0.185, 21.13], [-1.638, -1.698, 21.133], [-4.156, -3.205, 21.134], [-1.637, -4.718, 21.132], [-4.154, -6.228, 21.135], [-5.832, -6.234, 22.79], [-0.799, -0.189, 22.777], [-3.315, -1.695, 22.789], [-5.832, -3.213, 22.786], [-3.316, -4.716, 22.781], [-2.503, -0.185, 24.356], [-5.021, -1.697, 24.357], [-2.502, -3.207, 24.357], [-5.019, -4.718, 24.354], [-2.502, -6.228, 24.359], [-5.834, -6.228, 24.982], [-0.796, -0.188, 24.985], [-3.318, -1.699, 24.985], [-5.834, -3.208, 24.984], [-3.316, -4.72, 24.985], [-2.499, -0.184, 26.576], [-5.018, -1.694, 26.57], [-2.501, -3.207, 26.572], [-5.017, -4.71, 26.577], [-2.498, -6.226, 26.565], [-4.178, -0.187, 28.203], [-1.66, -1.696, 28.202], [-4.177, -3.209, 28.203], [-1.659, -4.719, 28.203], [-4.177, -6.229, 28.199], [-5.866, -6.23, 28.207], [-0.829, -0.187, 28.213], [-3.348, -1.698, 28.213], [-5.865, -3.209, 28.213], [-3.346, -4.72, 28.211], [-2.496, -0.189, 29.831], [-5.014, -1.699, 29.827], [-2.498, -3.212, 29.828], [-5.012, -4.723, 29.828], [-2.496, -6.23, 29.827], [-5.839, -6.231, 31.433], [-0.804, -0.188, 31.432], [-3.32, -1.699, 31.433], [-5.838, -3.21, 31.434], [-3.322, -4.72, 31.434]]}}], "notes_on_the_results": {"notes": ["the search could add or remove atoms at the chemical potentials given, as if from a reservoir, and the interface energy includes what that gained; had the two crystals been their only source, with pure elements left over, the same cells would give −0.59 J/m², or less if those elements reacted in turn"]}, "run_times": ["structure search with the learned potential PET-MAD, 3 runs (235 to 256 atoms): 1,527 to 2,444 s each on 16 vCPUs (AMD EPYC).", "r²SCAN relaxation in our DFT code, 2 runs (248 to 256 atoms): 810 to 1,329 s each on 16 vCPUs (AMD EPYC).", "r²SCAN single point in our DFT code, 2 runs (248 to 256 atoms): 1,105 to 1,342 s each on 16 vCPUs (AMD EPYC)."]}